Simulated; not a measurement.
{"formula": "Cs2HgTe2", "space_group": "I4/mmm", "property": "relaxed structure and formation energy", "method": {"name": "r²SCAN+rVV10", "program": "dft", "known_error": "On compounds with a large volume per atom in our tests, it missed measured formation enthalpies by 0.06 eV per atom and volumes by 1.7% on average. Its competing phases and elements may have used any of our builds. Put on one zero, their energies agreed within 0.13 meV per atom in nine of ten, but about one magnetic run in fifty ended in another state."}, "notes": ["A learned potential took the relaxation's first steps, and DFT finished it. No distortion of lower symmetry was looked for, except any that an order of spins or orbitals brings, so the crystal may be unstable against one.", "The values with spin–orbit coupling rest on a further run, with no atom moved. All the others leave it out.", "The hull is built from a list of measured and predicted phases of these elements, in the same method. Most of those were relaxed by a learned potential and then loosely by DFT, which in a few left the potential's cell as it was.", "The formation energy is relative to bcc Cs, solid Hg and trigonal Te.", "The gap in r²SCAN+rVV10 is typically 20 to 30% too narrow, by our tests.", "With spin–orbit coupling a gap in r²SCAN+rVV10 is usually too narrow, so it needn't be nearer the real one than the gap without."], "structure": {"cell": {"a": 5.493, "c": 18.121}, "sites": [["Cs", "4e", 0, 0, 0.3516], ["Hg", "2a", 0, 0, 0], ["Te", "4e", 0, 0, 0.1437]], "relaxed_in": "r²SCAN+rVV10", "before_relaxation": {"source": "a calculated one, made by putting other elements into a structure from the Materials Project or the Crystallography Open Database and relaxing it with the learned potential PET-OMat", "space_group": "I4/mmm", "cell": {"a": 5.621, "c": 18.894}, "sites": [["Cs", "4e", 0, 0, 0.3467], ["Hg", "2a", 0, 0, 0], ["Te", "4e", 0, 0, 0.1398]]}}, "values": {"formation_energy_eV_per_atom": -0.875, "energy_above_hull_meV_per_atom": 80, "cohesive_energy_eV_per_atom": 2.34, "band_gap_eV": 1.86, "gap_is_direct": false, "least_direct_gap_eV": 1.95, "density_g_per_cm3": 4.38, "volume_Å3_per_atom": 54.68, "magnetic_order": "none", "formation_energy_with_spin_orbit_eV_per_atom": -0.882, "band_gap_with_spin_orbit_eV": 1.62, "least_direct_gap_with_spin_orbit_eV": 1.7, "dimensions_of_bonding": 3, "is_polar": false, "nearest_neighbours_Å": {"Hg–Te": 2.6, "Cs–Te": 3.77}, "neighbours": {"Cs": "5 Te (1 at 3.77 and 4 at 3.89 Å) [CsTe₅ square pyramid]", "Hg": "2 Te at 2.60 Å (180° apart)", "Te": "1 Hg at 2.60 Å and 5 Cs (1 at 3.77 and 4 at 3.89 Å)"}, "lowest_mixture_of_other_formulas": [{"formula": "CsHgTe", "space_group": "Immm", "share_of_atoms": 0.6, "formation_energy_eV_per_atom": -0.776, "structure_is_from": "OQMD"}, {"formula": "Cs2Te2", "space_group": "Pbam", "share_of_atoms": 0.4, "formation_energy_eV_per_atom": -1.103, "structure_is_from": "the Materials Project"}], "energy_above_that_mixture_meV_per_atom": 31}, "notes_on_the_results": {"notes": ["The crystal lies 80 meV per atom above another structure of this formula, one from our own calculations in space group Ibam. That structure has a formation energy of −0.955 eV per atom and 45.0 Å³ per atom, and is listed with 10 atoms in its primitive cell. On its own mesh of k-points, that structure's gap is 1.8 eV in r²SCAN+rVV10.", "No moments survive from a start with parallel spins.", "The band gap is indirect, from the zone-boundary point k = (0, 0, 1) to Γ. The least direct gap lies at Γ. Here k is in the reciprocal axes of the conventional cell."]}, "run_times": {"relaxation_and_ground_state": ["The learned potential PET-MAD, first guess at the structure, which DFT may not use (5 atoms): 15 s on 4 vCPUs (AMD EPYC).", "r²SCAN+rVV10 single point, 2 runs (5 atoms, 32 k-points): 5 s (spin-polarised) and 5 s on 4 vCPUs (Intel Xeon 6975P-C).", "r²SCAN+rVV10 relaxation, 2 runs (5 atoms): 11 s (32 k-points, 7 steps) and 14 s (147 k-points, 2 steps) on 4 vCPUs.", "r²SCAN+rVV10 single point with band energies (5 atoms, 36 k-points, bands at 50 k-points): 5 s on 16 vCPUs (AMD EPYC).", "r²SCAN+rVV10 single point with band energies, 2 runs (5 atoms, 36 k-points): 5 s (bands at 12 k-points) and 5 s (bands at 6 k-points) on 4 vCPUs.", "r²SCAN+rVV10+SOC single point with band energies, 2 runs (5 atoms, 32 k-points): 15 s (bands at 9 k-points) and 18 s (with a search for the band edges over many further k-points) on 4 vCPUs.", "Together these used 7.5 vCPU-minutes."]}}